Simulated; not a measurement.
{"formula": "BaLa2PdO5", "space_group": "P4/mbm", "property": "electric field gradients and quadrupole couplings", "method": {"name": "r²SCAN", "program": "dft", "known_error": "In our tests on 74 crystals, 83 quadrupole couplings of various elements lay typically 10% from the measured ones, and within 25% four times in five, though small ones can be far off."}, "notes": ["The gradients are for atoms at rest. Vzz is the tensor's principal value of largest size. A coupling is the size of eQVzz/h, for the isotope's tabulated quadrupole moment Q (Stone, IAEA, INDC(NDS)-0833, 2021). A site's number counts its element's sites in the structure's order.", "The remaining notes are on the crystal's structure and ground state.", "In our tests on compounds of Rh, Ir, Pd, Pt or Au with oxygen or a halogen, the gap in r²SCAN was typically 30 to 50% narrower than HSE06's, which may itself be too wide."], "structure": {"cell": {"a": 6.887, "c": 5.939}, "sites": [["Ba", "2a", 0, 0, 0], ["La", "4h", 0.1747, 0.6747, 0.5], ["Pd", "2d", 0, 0.5, 0], ["O", "2b", 0, 0, 0.5], ["O", "8k", 0.3582, 0.8582, 0.2448]], "relaxed_in": "r²SCAN", "starting_structure": "a calculated one from the Open Quantum Materials Database"}, "values": {"sites": {"Ba": {"Vzz_1e21_V_per_m2": -5.52, "asymmetry": 0.0, "isotope": "137Ba", "quadrupole_coupling_size_MHz": 31.5, "highest_NQR_line_MHz": 15.8}, "La": {"Vzz_1e21_V_per_m2": 8.55, "asymmetry": 0.44, "Vzz_axis": "along c", "isotope": "139La", "quadrupole_coupling_size_MHz": 42.6, "highest_NQR_line_MHz": 8.94}, "Pd": {"Vzz_1e21_V_per_m2": null}, "O1": {"Vzz_1e21_V_per_m2": 0.56, "asymmetry": 0.0, "isotope": "17O", "quadrupole_coupling_size_MHz": 0.346, "highest_NQR_line_MHz": 0.104}, "O2": {"Vzz_1e21_V_per_m2": 7.07, "asymmetry": 0.03, "isotope": "17O", "quadrupole_coupling_size_MHz": 4.38, "highest_NQR_line_MHz": 1.31}}}, "ground_state": {"method": "r²SCAN", "program": "dft", "energy_above_hull_meV_per_atom": 0, "magnetic_order": "none"}, "notes_on_the_results": {"notes": ["In 10²¹ V/m², Vzz comes out as +2.36 (asymmetry 0.79) at Pd. That isn't given as a value, since it's what is left of large parts that cancel, on which our codes have disagreed."]}, "run_times": {"this_property": ["r²SCAN single point with electric field gradients (18 atoms, 128 k-points): 11 s on 4 vCPUs (AMD EPYC)."]}}